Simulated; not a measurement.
{"formula": "CuFeO2", "space_group": "R-3m", "property": "the optical frequencies, with the atoms that move in each", "method": {"name": "lattice dynamics at Γ, starting from the crystal as relaxed in revPBE", "program": "our DFT code", "run_in": "revPBE", "as_run": ["Our DFT code calculated the vibrations at Γ by perturbation theory in revPBE, for the relaxed crystal, in its magnetic order and averaged over that order's domains."], "in_general": "The harmonic frequencies at the zone centre of the primitive cell are calculated in the ground state's own method and magnetic order, for a metal or an insulator. They leave out the longitudinal shift, anharmonicity and the rest of the zone, so they can't show that a crystal is stable. Against 15 or more crystals' measurements, r²SCAN's and HSE06's highest frequency was typically 2 or 3% off, more if soft. Our DFT code gives the force constants, or VASP the forces on displaced atoms, from which our own scripts take them. The scripts impose the crystal's symmetry and the acoustic sum rule, and find the modes."}, "notes": ["Our DFT code calculated the vibrations at Γ by perturbation theory in revPBE, for the relaxed crystal, in its magnetic order and averaged over that order's domains."], "structure": {"cell": {"a": 3.092, "c": 17.281}, "sites": [["Cu", "3a", 0, 0, 0], ["Fe", "3b", 0, 0, 0.5], ["O", "6c", 0, 0, 0.107]], "relaxed_in": "revPBE", "starting_structure": "a measured one from the Crystallography Open Database"}, "values": {"lowest_optical_vibration_at_Γ_in_cm⁻¹": 105, "highest_vibration_at_Γ_without_the_longitudinal_shift_in_cm⁻¹": 607}, "notes_on_the_results": {"notes": ["Optical vibrations at Γ in cm⁻¹, each with the element that has the largest share of its kinetic energy: 105 (×2, 51% Cu), 247 (×2, 78% O), 280 (×2, 100% O), 284 (62% Fe), 559 (74% O), 607 (100% O). In a polar crystal these are the transverse frequencies.", "Each element's frequency in cm⁻¹, if one of its atoms moved in every primitive cell, all in step, with the other atoms held, as a root mean square over sites and directions: Cu 203, Fe 166 and O 378. That leaves out the forces between an atom and its own copies, the nearest 3.1 Å away, so an atom that moved alone could be far faster. The root mean square of all the frequencies at Γ, with the three acoustic ones as zero, is 297 cm⁻¹."]}, "run_times": {"this_calculation": ["Our DFT code, revPBE DFPT Γ-point phonons with their ground state (16 atoms, 192 k-points, spin-polarised): 16 min on 16 vCPUs (AMD EPYC)."]}}